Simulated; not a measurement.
{"formula": "Ca2RuH6", "space_group": "Fm-3m", "property": "elastic stiffness", "method": {"name": "r²SCAN, from the stresses under strains of about 1% with the atoms relaxed, at 0 K", "program": "dft", "known_error": "In our tests of r²SCAN on semiconductors and insulators without moments, the bulk modulus was typically 6% from the measured one (167 crystals), and the shear modulus 4%, mostly too high (57)."}, "notes": ["The constants are the independent ones, in Voigt's notation.", "The first three moduli are a polycrystal's, as Hill's means of Reuss's and Voigt's bounds, and they give the sound speeds and the Debye temperature. The hydrostatic bulk modulus is a single crystal's, in the limit of zero pressure. The minimum conductivity is Cahill's estimate of what vibrations alone would carry in the same solid fully disordered, at high temperature, and isn't the crystal's.", "An elastically stable crystal can still have unstable vibrations.", "The remaining notes are on the crystal's structure and ground state.", "The gap in r²SCAN is typically 20 to 30% too narrow, by our tests."], "structure": {"cell": {"a": 7.186}, "sites": [["Ca", "8c", 0.25, 0.25, 0.25], ["Ru", "4a", 0, 0, 0], ["H", "24e", 0.237, 0, 0]], "relaxed_in": "r²SCAN", "starting_structure": "a calculated one from the Materials Project"}, "values": {"bulk_modulus_GPa": 61.1, "shear_modulus_GPa": 44.9, "young_modulus_GPa": 108, "poisson_ratio": 0.2, "elastically_stable": true, "elastic_constants_GPa": {"C11": 132, "C12": 25.8, "C44": 40.2}, "density_g_per_cm3": 3.35, "hydrostatic_bulk_modulus_GPa": 61.1, "bulk_modulus_bounds_GPa": [61.1, 61.1], "shear_modulus_bounds_GPa": [44.5, 45.3], "universal_anisotropy_index": 0.09, "bulk_over_shear_modulus": 1.36, "young_moduli_along_x_y_z_GPa": [123, 123, 123], "linear_compressibilities_along_x_y_z_per_TPa": [5.45, 5.45, 5.45], "longitudinal_sound_speed_km_per_s": 6.01, "transverse_sound_speed_km_per_s": 3.66, "mean_sound_speed_km_per_s": 4.04, "debye_temperature_K": 553, "minimum_lattice_thermal_conductivity_W_per_m_K": 1.6}, "measured": ["Measured: density 3.32 g/cm³ (fluorite-type metal lattice)."], "ground_state": {"method": "r²SCAN", "program": "dft", "energy_above_hull_meV_per_atom": 0, "magnetic_order": "none"}, "run_times": {"this_property": ["r²SCAN relaxation in a fixed cell for the elastic constants, 3 runs (9 atoms, 6×6×6 k-mesh): from 4 s (3 steps) to 16 s (4 steps) on 4 vCPUs (Intel Xeon), summing to 31 s."]}}